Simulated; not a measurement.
{"formula": "MgGa2O4", "space_group": "Imma", "property": "point defect", "of": {"defect": "Zn on Ga's site", "site": ["Ga", "4e", 0, 0.25, 0.6347]}, "method": {"name": "r²SCAN supercell at one k-point, searched from several starting structures in PBEsol, corrected for its size, and set against HSE06's band edges", "program": "VASP 6.6.1, with our DFT code for the band edges and the permittivity, and pydefect 0.10.1 for the correction", "known_error": "Twenty-four acceptors' levels were 0.26 eV from measured ones on average, and mostly too deep, and localised holes were up to 0.8 eV too deep; formation energies were 0.5 eV off for Schottky and Frenkel pairs, nearly all in halides, and a like calculation of neutral oxygen vacancies was 0.8 eV off."}, "notes": ["The remaining notes are on the crystal's structure and ground state.", "The gap in r²SCAN is typically 20 to 30% too narrow, by our tests."], "caution": "Some of these results are doubtful; see the notes after them.", "structure": {"cell": {"a": 5.814, "b": 5.898, "c": 8.241}, "sites": [["Mg", "4c", 0.25, 0.25, 0.25], ["Ga", "4a", 0, 0, 0], ["Ga", "4e", 0, 0.25, 0.6347], ["O", "8h", 0, 0.009, 0.2375], ["O", "8i", 0.2359, 0.25, 0.0003]], "relaxed_in": "r²SCAN", "starting_structure": "a calculated one from the Materials Project"}, "values": {"host_band_gap_eV": 4.55, "stable_charges": [0, -1], "further_charges_may_be_stable": true, "transition_levels": [{"charges": "0/-1", "above_valence_band_eV": 1.53, "below_conduction_band_eV": 3.02, "kind": "hole localised at the defect"}], "formation_energy_with_fermi_level_at_valence_band_top_eV": {"0": 1.6, "-1": 3.12}, "formation_energy_with_fermi_level_in_mid_gap_eV": 0.85, "growth_for_these_energies": {"favours_the_defect": "most", "chemical_potentials_from_elements_at_0_K_eV": {"Zn": -2.23, "Ga": -3.73}, "in_equilibrium_with": ["O₂ gas at 1000 K and 1 bar", "solid MgO from the Materials Project", "solid ZnGa₂O₄ from the Materials Project"]}, "unpaired_electrons": {"0": 1, "-1": 0}, "capture_of_a_carrier": {"charge_before": 0, "captures": "electron", "zero_phonon_line_eV": 3.02, "relaxation_energy_eV": 1.15, "mean_phonon_energy_meV": 60, "huang_rhys_factor": 19.4, "classical_barrier_to_nonradiative_capture_eV": 0.76, "emission_peak_if_radiative_eV": 1.87, "emission_width_at_300_K_eV": 0.68}}, "ground_state": {"method": "r²SCAN", "program": "our DFT code", "energy_above_hull_meV_per_atom": 6, "magnetic_order": "none"}, "notes_on_the_results": {"notes": ["Charges from +1 to −1 were calculated, in a supercell of 84 atoms whose images lie 10.1 Å apart. There, at one mean-value k-point, away from Γ, VASP relaxed ten defect structures with PBEsol, and then, with r²SCAN, the best at each charge that the defect held. A relaxation stops, often at its first step in the second functional, once it is predicted to gain under 4 meV more in the first or 8 meV in the second, and that gain is counted. One that runs out of steps may have up to 50 meV left. The size correction (after Kumagai and Oba) uses a static permittivity of 9.1 to 10.5 by axis. Of two sites it is on the one that is lowest at a charge of −1, by 0.27 eV in PBEsol. Its other charges were started only there, and on another site its levels may differ.", "Aligned by the mean electrostatic potential, HSE06's valence-band top lies 0.83 eV below r²SCAN's, and its conduction-band bottom 0.28 eV above r²SCAN's, whose gap is 3.44 eV with the supercell's settings. Unless it is said below, a deep level stays put while those edges move, so its depth changes by that edge's shift.", "At the level (0/−1) the hole is localised on a single O (one with 1 Ga, 2 Mg and 1 Zn neighbours). Its energy is taken from the orbital that it empties, in the distorted cell with that orbital filled, since r²SCAN would spread it out, and moves with the valence-band top from r²SCAN to HSE06. It isn't known whether the defect can turn positive, since no starting structure put a second hole into the first one's distortion.", "At a charge of −1, it has 4 O at 1.95 to 2.00 Å, where Ga had 4 O at 1.86 to 1.90 Å. At a charge of 0 the defect has the localised hole. 73% of its orbital is on one O, with 6% on another O nearby. The first O's bond to Ga, of 1.89 Å, lengthens by 0.12 Å, its bond to Zn, of 1.95 Å, lengthens by 0.06 Å, and its 2 bonds to Mg, of 1.98 Å, lengthen by between 0.14 and 0.17 Å.", "At a charge of 0 the defect can capture an electron from the conduction-band bottom, which frees 3.02 eV. The atoms then move, by 1.9 amu^½ Å in mass-weighted distance, and give 1.15 eV to phonons, so the emission peaks at 1.87 eV. Of that relaxation, 0.38 eV is the correction for the cell's size, mostly for the ions' polarisation beyond it. The motion and its forces are only those within the cell. By the forces that set off that motion, the phonons' mean energy is 60 meV, and so the Huang–Rhys factor is 19. That makes the band 0.62 eV wide at half its height in the cold, and 0.68 eV at 300 K. The two states' parabolas cross 0.76 eV up, which is the classical barrier to capture without light. Any error in HSE06's gap passes into these energies. Stiff modes rule the phonons' mean energy, so the Huang–Rhys factor is a lower bound. In our tests in GaN, this method's emission peaks were 0.15 to 0.9 eV too low.", "By this method a hole also traps itself in the perfect crystal, by 0.63 eV, so no more than the rest of its depth binds it to the defect.", "O₂ is taken as no richer than at 1000 K and 1 bar, and all else is at 0 K. With the Fermi level less than 1.42 eV below the conduction-band bottom its energy is below zero, so it would form until it had pushed the Fermi level back.", "Only the nearest neighbours are listed, so longer bonds may be left out. HSE06 often makes so wide a gap too narrow, by a few tenths of an eV or, in the widest, by over 2 eV, so levels may lie further from one edge or both than is given, and one just inside the true gap may be missed. The edges' error also passes into the formation energies of charged states, and of those with a shallow or localised carrier.", "The remaining notes are on the crystal's structure and ground state.", "The crystal lies 6 meV per atom above another structure of this formula, one from OQMD in space group P4_122."]}, "run_times": {"this_property": ["Our DFT code, r²SCAN single point (14 atoms, 4×4×4 k-mesh): 5 s on 4 vCPUs (Intel Xeon 6975P-C).", "Our DFT code, HSE06 single point with band energies (14 atoms, 48 k-points, bands at 1 k-point): 23 s on 16 vCPUs (AMD EPYC).", "Our DFT code, r²SCAN single point with band energies (14 atoms, 5×5×5 k-mesh, bands at 4 k-points): 8 s on 4 vCPUs (AMD EPYC).", "Our DFT code, r²SCAN DFPT Γ-point phonons, permittivity and Born charges with their ground state (14 atoms, 4×4×4 k-mesh, further k-points of its own for the field's response): 25 s on 16 vCPUs (AMD EPYC).", "pydefect, finite-size charge corrections, 18 runs: 2 to 3 s each on 4 vCPUs (AMD EPYC), summing to 43 s.", "Its runs, timed or not, include those on the perfect crystal, and any on an element, but not those behind its hull of competing phases."]}}